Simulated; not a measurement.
{"formula": "KAuS5", "space_group": "Ibam", "property": "point defect", "of": {"defect": "O on S's site", "site": ["S", "16k", 0.2006, 0.3608, 0.1493]}, "method": {"name": "HSE06 supercell at one k-point, with the atoms held where r²SCAN left them after a search in PBEsol, and corrected for its size", "program": "VASP 6.6.1, with our DFT code for the band gap and the permittivities, and pydefect 0.10.1 for the correction"}, "notes": ["An electron that might trap itself beside it wasn't sought. Only the nearest neighbours are listed, so longer bonds may be left out.", "The remaining notes are on the crystal's structure and ground state.", "The gap in r²SCAN is typically 20 to 30% too narrow, by our tests."], "caution": "Some of these results are doubtful; see the notes after them.", "structure": {"cell": {"a": 8.463, "b": 10.869, "c": 15.601}, "sites": [["K", "4a", 0, 0, 0.25], ["K", "4d", 0.5, 0, 0], ["Au", "8g", 0, 0.3633, 0.25], ["S", "8j", 0.0669, 0.161, 0], ["S", "16k", 0.2006, 0.3608, 0.1493], ["S", "16k", 0.2086, 0.1795, 0.1072]], "relaxed_in": "r²SCAN", "starting_structure": "a measured one from the Crystallography Open Database"}, "values": {"host_band_gap_eV": 2.62, "stable_charges": [0], "transition_levels": []}, "ground_state": {"method": "r²SCAN", "program": "our DFT code", "energy_above_hull_meV_per_atom": 0, "magnetic_order": "none"}, "notes_on_the_results": {"notes": ["Charges from +2 to −2 were calculated, in a supercell of 56 atoms whose images lie 10.4 Å apart. There, at one mean-value k-point, away from Γ, VASP relaxed 21 defect structures with PBEsol, and then, with r²SCAN, the best at each charge that the defect held. A relaxation stops, often at its first step in the second functional, once it is predicted to gain under 4 meV more in the first or 8 meV in the second, and that gain is counted. One that runs out of steps may have up to 50 meV left. The size correction (after Kumagai and Oba) uses a static permittivity of 5.6 to 8.1 by axis. Of three sites it is on the one that is lowest at a charge of 0, by 0.14 and 0.33 eV in PBEsol. Its other charges were started only there, and on another site its levels may differ.", "VASP then ran HSE06 on three of the defect's structures and on the perfect cell, with the atoms held. Those are the states that were stable in r²SCAN or might become so, and the hybrid hasn't tested any other charge. The valence-band top is the perfect cell's highest level, moved by r²SCAN's step from its k-point to the true top, and the gap of 2.6 eV is HSE06's by our DFT code. These values leave out spin–orbit coupling, which narrows the ground state's gap by 0.06 eV.", "The defect is neutral at every Fermi level, with no level found in the gap. No positive state was found to be stable in the gap. No negative state was found to be stable in the gap.", "Counting from the valence-band top, the study from r²SCAN's energies, in the same gap, has no level in the gap.", "At a charge of 0, it has 1 S at 1.63 Å and 1 Au at 2.10 Å, where S had 1 S at 2.08 Å and 1 Au at 2.31 Å, and lies 0.3 Å off the site.", "HSE06 often makes so wide a gap too narrow, by a few tenths of an eV or, in the widest, by over 2 eV, so levels may lie further from one edge or both than is given, and one just inside the true gap may be missed."], "on_the_method": {"known_error": "This sort of defect wasn't checked systematically, but donors' levels deeper than 0.1 eV were 0.3 eV from measured ones on average, and anion vacancies' 0.5 eV."}}, "run_times": {"this_property": ["Our DFT code, r²SCAN single point (28 atoms, 16 k-points): 8 s on 4 vCPUs (AMD EPYC).", "Our DFT code, HSE06 single point (28 atoms, 16 k-points): 84 s on 32 vCPUs (Intel Xeon).", "Our DFT code, r²SCAN single point with band energies (28 atoms, 36 k-points, bands at 4 k-points): 13 s on 16 vCPUs (Intel Xeon).", "Our DFT code, r²SCAN DFPT Γ-point phonons, permittivity and Born charges with their ground state (28 atoms, 24 k-points, further k-points of its own for the field's response): 2.3 min on 16 vCPUs (AMD EPYC).", "pydefect, finite-size charge corrections, 20 runs: 2 to 3 s each on 4 vCPUs, summing to 44 s.", "Its runs, timed or not, include those on the perfect crystal, and the semilocal search for the defect's structures."]}}